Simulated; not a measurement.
{"formula": "Mn3Te8", "space_group": "R-3", "property": "band gap", "method": {"name": "HSE06, without phonons or spin–orbit coupling", "program": "dft", "known_error": "In our tests HSE06 and r²SCAN disagreed on which magnets are half-metals, as on Co₂MnSi and Co₂FeSi, and we have no test of one spin's gap against measurement."}, "notes": ["HSE06 exaggerates a metal's splitting of the spins, and can make a half-metal of one that really has no such gap, or no moments.", "The calculation keeps the crystal's symmetry, so it could miss a gap that needs orbitals or charges to order, or atoms to pair.", "The remaining notes are on the crystal's structure and ground state.", "r²SCAN+rVV10 can give a metal moments that are too large, or that the real one lacks, and can choose the wrong order."], "structure": {"cell": {"a": 9.706, "c": 11.46}, "sites": [["Mn", "9d", 0.5, 0, 0.5], ["Te", "6c", 0, 0, 0.1205], ["Te", "18f", -0.0131, 0.2398, 0.623]], "relaxed_in": "r²SCAN+rVV10", "starting_structure": "a calculated one from the Alexandria database"}, "values": {"band_gap_eV": 0.0, "gap_of_one_spin_eV": 1.62}, "ground_state": {"method": "r²SCAN+rVV10", "program": "dft", "energy_above_hull_meV_per_atom": 40, "band_gap_eV": 0.0, "band_gap_with_spin_orbit_eV": 0.0, "magnetic_order": "ferromagnetic"}, "notes_on_the_results": {"notes": ["It is a half-metal in HSE06: the minority spin has a gap of 1.62 eV, with the Fermi level about 0.6 eV above the gap's lower edge.", "In r²SCAN+rVV10 it is a half-metal too."]}, "run_times": {"this_property": ["HSE06 single point with band energies (11 atoms, 54 k-points, bands at 10 k-points, spin-polarised): 69 s on 16 vCPUs (AMD EPYC).", "HSE06 single point with band energies (11 atoms, 54 k-points, bands at 10 k-points, spin-polarised): 43 s on 32 vCPUs (AMD EPYC).", "PBEsol+U single point, 2 runs (11 atoms, 3×3×3 k-mesh, spin-polarised): 4 to 7 s each on 4 vCPUs.", "PBEsol+U search for the lowest filling of the orbitals (11 atoms, 3×3×3 k-mesh, spin-polarised, light settings): 9 s on 4 vCPUs (Intel Xeon).", "Together these used 43 vCPU-minutes."]}}